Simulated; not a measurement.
{"formula": "Li3ScSe3", "space_group": "R-3", "property": "effective masses", "method": {"name": "r²SCAN without spin–orbit coupling or phonons, as the bare bands' conductivity masses, averaged over each edge's carriers at 300 K", "program": "The DFT code and BoltzTraP2 26.3.1", "known_error": "In our tests against HSE06 with spin–orbit coupling, r²SCAN's mean masses were 8% off for the electrons of 12 semiconductors and 13% off for the holes of nine, which were mostly too light."}, "notes": ["A carrier's mass is the harmonic mean over directions.", "The distance to the next band is the least at one k-point, among the states within 0.1 eV of the edge.", "Coordinates of k are in the reciprocal axes of the conventional cell.", "The remaining notes are on the crystal's structure and ground state.", "The gap in r²SCAN is typically 20 to 30% too narrow, by our tests."], "structure": {"cell": {"a": 7.133, "c": 19.421}, "sites": [["Li", "18f", 0.0099, 0.3011, 0.119], ["Sc", "6c", 0, 0, 0.3338], ["Se", "18f", 0.0053, 0.3701, 0.9205]], "relaxed_in": "r²SCAN", "starting_structure": "a calculated one from the Alexandria database"}, "values": {"electron_mass_mₑ": 2.2, "electron_masses_by_direction_mₑ": {"in the ab plane": 1.9, "along c": 3.3}, "electron_density_of_states_mass_mₑ": 6.9, "effective_density_of_conduction_states_at_300_K_per_cm3": 4.5e+20, "conduction_bottom_at": "zone-boundary point k = (0.5, 0, 0.5)", "distance_to_the_next_conduction_band_eV": 0.01, "hole_mass_mₑ": 0.58, "hole_masses_by_direction_mₑ": {"in the ab plane": 1.6, "along c": 0.26}, "hole_density_of_states_mass_mₑ": 0.83, "effective_density_of_valence_states_at_300_K_per_cm3": 1.9e+19, "valence_top_at": "Γ", "distance_to_the_next_valence_band_eV": 0.24}, "ground_state": {"method": "r²SCAN", "program": "dft", "energy_above_hull_meV_per_atom": 51, "magnetic_order": "none"}, "run_times": {"this_property": ["r²SCAN single point with band energies, 2 runs (14 atoms, 50 k-points): 8 s (bands at 1 k-point) and 13 s (bands at 40 k-points) on 4 vCPUs.", "r²SCAN single point with band energies, 5 runs (14 atoms, 50 k-points): from 17 s (bands at 160 k-points) to 24 s (bands at 265 k-points) on 16 vCPUs (Intel Xeon), summing to 1.7 min.", "BoltzTraP2, band interpolation and Boltzmann transport (14 atoms, 7 bands, 673 irreducible k-points): 43 s on 4 vCPUs (AMD EPYC).", "Together these used 31 vCPU-minutes."]}}